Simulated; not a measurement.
{"formula": "BaYAgS3", "space_group": "Cmcm", "property": "band gap", "method": {"name": "HSE06, without phonons or spin–orbit coupling, but for the values that name the coupling", "program": "dft", "known_error": "In our tests on 80 compounds of Cu or Ag, HSE06 missed the measured gap by 0.35 eV on average, and was usually too narrow."}, "notes": ["Coordinates of k are in the reciprocal axes of the conventional cell."], "values": {"band_gap_eV": 2.54, "gap_type": "indirect", "valence_top_at": "Γ", "conduction_bottom_at": "zone-boundary point k = (0, 1, 0)", "least_direct_gap_eV": 2.82, "least_direct_gap_at": "zone-boundary point k = (0, 1, 0)", "band_gap_with_spin_orbit_eV": 2.54}, "structure": {"cell": {"a": 4.131, "b": 13.728, "c": 10.35}, "sites": [["Ag", "4c", 0, 0.4682, 0.25], ["Ba", "4c", 0, 0.7462, 0.25], ["Y", "4a", 0, 0, 0], ["S", "4c", 0, 0.076, 0.25], ["S", "8f", 0, 0.3666, 0.05]], "relaxed_in": "r²SCAN", "starting_structure": "a calculated one from the Alexandria database"}, "ground_state": {"method": "r²SCAN", "program": "dft", "energy_above_hull_meV_per_atom": 0, "band_gap_eV": 1.99, "magnetic_order": "none"}, "notes_on_the_results": {"notes": ["Spin–orbit coupling doesn't change the gap in r²SCAN on this structure, and so is taken not to change HSE06's."]}, "run_times": {"this_property": ["HSE06 single point with band energies (12 atoms, 48 k-points, bands at 1 k-point): 33 s on 16 vCPUs (AMD EPYC).", "r²SCAN+SOC single point with band energies (12 atoms, 48 k-points, with a search for the band edges over many further k-points): 13 s on 16 vCPUs (AMD EPYC).", "Together these used 12 vCPU-minutes.", "Of these, the runs added for a study of the band edges with spin–orbit coupling (methods run: r²SCAN+SOC) used 3.5 vCPU-minutes.", "A calculation may also rest on runs that weren't added for it."]}}